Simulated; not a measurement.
{"formula": "Zr4RuCu", "space_group": "Cmmm", "property": "optical response and colour of a metal", "method": {"name": "r²SCAN", "program": "dft", "known_error": "In our tests on 21 metals, its reflectance near 633 nm missed the measured one by 4 percentage points in the median, but by 19 to 28 in copper, TiN and AuAl₂, and in an earlier test by 38 in VN."}, "notes": ["The spectrum is that of independent particles, without local fields or spin–orbit coupling. The free electrons' damping isn't calculated, but taken as 0.1 eV. The transitions between bands are smeared by 0.1 eV, and their lifetimes, which would smooth peaks and dips, are left out.", "A reflectance is a flat surface's at normal incidence, and the colour is that of its mirror reflection in daylight. They and ε are means over polarisations. The film is free-standing and has that mean ε, and the sunlight is AM1.5G. The sphere is far smaller than the wavelength, and a value for a range is a mean over photon energy.", "The lowest plasmon is taken as the first energy at which ε₁ rises through zero with an ε₂ under 2, or under 5 if that zero is sharp. The strongest peak of energy loss can lie far higher. Over 8 eV ε₁ often grazes zero, so the plasmon can be many eV wide, and another zero could have counted. Its energy hasn't been tested against measurement."], "structure": {"cell": {"a": 4.634, "b": 10.764, "c": 4.612}, "sites": [["Zr", "4i", 0, 0.3469, 0], ["Zr", "4j", 0, 0.1517, 0.5], ["Ru", "2a", 0, 0, 0], ["Cu", "2c", 0.5, 0, 0.5]], "relaxed_in": "r²SCAN", "starting_structure": "a calculated one from the Open Quantum Materials Database"}, "values": {"unscreened_plasma_energy_of_free_electrons_eV": 3.76, "least_unscreened_plasma_energy_over_polarisations_eV": 3.43, "polarisation_of_plasmon_and_onset": "along a", "lowest_plasmon_eV": 16.82, "interband_onset_eV": null, "reflectance_percent": {"450 nm": 56, "550 nm": 59, "633 nm": 59, "650 nm": 59}, "permittivity_at_633_nm": {"ε1": -1.5, "ε2": 26}, "interband_ε2": {"0.5 eV": 64, "0.75 eV": 57, "1 eV": 47, "1.25 eV": 47, "1.5 eV": 35, "2 eV": 26, "3 eV": 18, "5 eV": 12}, "plasmonic_quality_−ε1/ε2_at_633_nm": 0.06, "colour_CIELAB": {"L*": 81, "a*": 0, "b*": 2, "C*": 2}, "sunlight_absorbed_by_an_opaque_piece_percent": 38, "daylight_through_a_10_nm_film_percent": 18, "width_of_hyperbolic_range_eV": 0.0, "absorption_of_a_small_sphere_in_water_um2_per_um3": {"400 to 700 nm": 13, "700 to 1350 nm": 3.8}, "mean_interband_ε2_from_800_to_2500_nm": 49}, "ground_state": {"method": "r²SCAN", "program": "dft", "energy_above_hull_meV_per_atom": 23, "magnetic_order": "none"}, "notes_on_the_results": {"notes": ["The free electrons' plasma energy is 3.76 eV (4.0 along a, 3.4 along b and 3.8 along c). The plasmon is given for light polarised along a, where the crystal conducts best. That polarisation's ε₁ first rises through zero at 0.53 eV, but with an ε₂ of 60 that is too damped to count as a plasmon. The lowest zero that is sharp, or has little loss, is the plasmon at 16.82 eV.", "For light polarised along a, the ε₂ of the transitions between bands is already over 1 at 0.3 eV, the lowest energy that is looked at, so no onset is given. A clear window, in which it stays under 1 just above the plasmon, is looked for only where the plasmon lies under 5 eV.", "At 633 nm, by axis, ε is 1.9 + 26i along a, −5.3 + 26i along b and −1.1 + 26i along c. Depending on the polarisation, it reflects 57% along a, 62% along b and 59% along c, a contrast of 5 points.", "The absorption of a small sphere of it in water has no strong, clear peak between 0.5 and 5 eV, but rises to 46 μm² per μm³ by 5 eV. The sphere's plasmon needs ε₁ near −3.5 and a small ε₂.", "From 3.55 eV to 4.18 eV, ε₁ is negative for one polarisation and positive for another, and that is the widest of several such stretches. But to count as hyperbolic it has to be larger in size than ε₂ in both, and no such range is 0.05 eV wide. Within that stretch it comes nearest at 3.92 eV, where ε is −3.6 + 12i along a, 2.6 + 12i along b and −4.0 + 13i along c."]}, "run_times": {"this_property": ["r²SCAN single point with independent-particle optics (6 atoms, 504 k-points, 252-point k-mesh for the optics, 101 bands, k·p interpolation between the k-points): 64 s on 4 vCPUs (AMD EPYC)."]}}